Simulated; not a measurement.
{"formula": "Fe3B7O13Cl", "space_group": "R3c", "property": "relaxed structure and formation energy", "method": {"name": "r²SCAN+U (U = 2.5 eV on Fe)", "program": "dft", "known_error": "On oxides and halides with a U in our tests, it missed measured formation enthalpies by 0.03 eV per atom and volumes by 1% on average. Its competing phases and elements may have used any of our builds. Put on one zero, their energies agreed within 0.13 meV per atom in nine of ten, but about one magnetic run in fifty ended in another state."}, "notes": ["A learned potential took the relaxation's first steps, and DFT finished it. No distortion of lower symmetry was looked for, except any that an order of spins or orbitals brings, so the crystal may be unstable against one.", "The hull is built from a list of measured and predicted phases of these elements, in the same method. Most of those were relaxed by a learned potential and then loosely by DFT, which in a few left the potential's cell as it was.", "The energies of the metals with a U, and of O₂, F₂ and Cl₂, each have a shift that is fitted to measured formation enthalpies.", "A label such as B1 counts that element's sites, in the structure's order.", "Our list of phases has no other structure of this formula, so none was compared.", "In our tests on oxides, the gap in r²SCAN with a U missed measured ones by 0.5 eV on average, and was about as often too wide as too narrow.", "r²SCAN+U can choose the wrong magnetic order, or give one to a crystal that really has none.", "With a U, an order of the d orbitals can distort a crystal far more than it really does."], "caution": "Some of these results are doubtful; see the notes after them.", "structure": {"cell": {"a": 8.64, "c": 21.052}, "sites": [["Fe", "18b", 0.0382, 0.5184, 0], ["B", "6a", 0, 0, 0.1095], ["B", "18b", 0.0051, 0.501, 0.2558], ["B", "18b", 0.0997, 0.2023, 0.4773], ["O", "6a", 0, 0, 0.493], ["O", "18b", 0.0009, 0.1592, 0.6121], ["O", "18b", 0.0231, 0.2246, 0.9185], ["O", "18b", 0.0304, 0.4443, 0.6943], ["O", "18b", 0.0752, 0.3786, 0.1354], ["Cl", "6a", 0, 0, 0.2738]], "relaxed_in": "r²SCAN+U (U = 2.5 eV on Fe)", "before_relaxation": {"source": "a calculated one from the Materials Cloud three-dimensional crystals database, as copied in the data set Massive Atomic Diversity", "space_group": "F-43c", "cell": {"a": 12.091}, "sites": [["Fe", "24c", 0, 0.25, 0.25], ["B", "24d", 0.25, 0, 0], ["B", "32e", 0.0801, 0.0801, 0.0801], ["O", "8a", 0, 0, 0], ["O", "96h", 0.0195, 0.0972, 0.1803], ["Cl", "8b", 0.25, 0.25, 0.25]]}}, "values": {"formation_energy_eV_per_atom": -2.391, "energy_above_hull_meV_per_atom": 0, "band_gap_eV": 3.42, "gap_is_direct": false, "least_direct_gap_eV": 3.44, "density_g_per_cm3": 3.56, "volume_Å3_per_atom": 9.45, "magnetic_order": "antiferromagnetic", "kind_of_order_is_decided_in_this_method": true, "net_moment_μB_per_formula_unit": 0.0, "dimensions_of_bonding": 3, "is_polar": true, "nearest_neighbours_Å": {"B–O": 1.37, "Fe–O": 2.02, "Fe–Cl": 2.54}, "neighbours": {"Fe": "4 O at 2.02 to 2.15 Å and 1 Cl at 2.54 Å", "B1": "3 O at 1.37 Å", "B2 and B3": "4 O at 1.43 to 1.55 Å", "O1": "3 B at 1.55 Å", "O2, O3, O4 and O5": "2 B at 1.37 to 1.51 Å (116 to 122° apart) and 1 Fe at 2.02 to 2.15 Å", "Cl": "3 Fe at 2.54 Å"}, "shortest_distances_of_other_pairs_Å": {"Fe–Fe": 3.82}, "lowest_mixture_of_other_formulas": [{"formula": "Fe4B6O13", "space_group": "I-42m", "share_of_atoms": 0.599, "formation_energy_eV_per_atom": -2.291, "structure_is_by_analogy": true}, {"formula": "B2O3", "space_group": "P3_121", "share_of_atoms": 0.339, "formation_energy_eV_per_atom": -2.632, "structure_is_from": "the Materials Project"}, {"formula": "FeCl2", "space_group": "C2/m", "share_of_atoms": 0.062, "formation_energy_eV_per_atom": -1.209, "structure_is_from": "the Materials Project"}], "energy_above_that_mixture_meV_per_atom": -53}, "measured": ["Measured at an unlisted temperature: a = 8.623 Å and c = 21.050 Å (Mendoza-Alvarez et al., Acta Crystallographica C, 1985; COD 9015621). The relaxed volume is 0.4% larger. In the measured cell, the relaxed fractional coordinates put every atom within 0.03 Å of its measured place.", "Measured: density 3.576 g/cm³ (trigonal boracite, 298 K, from X-ray cell, X-ray diffraction).", "Measured: volume 9.41 Å³/atom (diffraction)."], "notes_on_the_results": {"notes": ["The crystal's relaxation moved far from the starting structure.", "The crystal's relaxation began in space group F-43c with 48 atoms in the primitive cell, and didn't keep that symmetry.", "Through its 4 O and 1 Cl, Fe shares corners with 2 Fe (Fe–Cl–Fe 98°) and 8 B. Through its 3 O, B1 shares corners with 3 Fe and 3 B (B–O–B 120°). Through its 4 O, B2 shares corners with 4 Fe and 4 B (B–O–B 116 to 122°). Through its 4 O, B3 shares corners with 3 Fe and 5 B (B–O–B 116 to 122°).", "The formation energy is relative to Fe's fitted energy, α-rhombohedral B, O₂'s fitted energy and Cl₂'s fitted energy.", "The relaxed crystal is itself among the listed phases, one from the Materials Project, and the Materials Project or the COD lists a sample in its space group.", "Occupations of the d shells' natural orbitals, out of 1 for each spin, with U = 2.5 eV on Fe: Fe, majority 1.00 × 3, 0.99 × 2 and minority 0.99, 0.11, 0.05, 0.04, 0.02.", "The electrons with a U may settle in several states, and this is the lowest that a search found in this cell. The orbitals with a U have less symmetry than the starting structure, and the atoms were free to follow.", "The band gap is indirect, from the zone-boundary point k = (0.5, 0, 0.5) to Γ. The least direct gap lies at Γ. Here k is in the reciprocal axes of the conventional cell."]}, "run_times": {"relaxation_and_ground_state": ["The learned potential PET-OMat, first guess at the structure, which DFT may not use (48 atoms): 11 s on 4 vCPUs (Intel Xeon).", "r²SCAN+U single point (48 atoms, 3×3×3 k-mesh, spin-polarised): 98 s on 4 vCPUs (AMD EPYC).", "r²SCAN+U search for the lowest filling of the orbitals (48 atoms, 2×2×2 k-mesh, spin-polarised, light settings): 8.5 min on 16 vCPUs (AMD EPYC).", "r²SCAN+U search for the lowest filling of the orbitals, 2 runs (48 atoms, 9 k-points, spin-polarised, light settings): 32 s to 23 min each on 4 vCPUs (AMD EPYC).", "r²SCAN+U single point, 2 runs (48 atoms, 3×3×3 k-mesh): 25 s (light settings) and 1.7 min (spin-polarised) on 4 vCPUs (AMD EPYC).", "r²SCAN+U single point, 24 runs (spin-polarised): from 8 s (48 atoms, 3×3×3 k-mesh, light settings) to 3.5 min (48 atoms, 108 k-points) on 16 vCPUs, summing to 16 min.", "r²SCAN+U relaxation, 2 runs (48 atoms, 3×3×3 k-mesh, spin-polarised): 60 s (9 steps) and 89 s (12 steps) on 16 vCPUs (AMD EPYC).", "r²SCAN+U single point with band energies, 2 runs (48 atoms, 108 k-points, spin-polarised): 67 s (bands at 25 k-points) and 86 s (bands at 44 k-points) on 16 vCPUs (AMD EPYC).", "Together these used 9.7 vCPU-hours."]}}